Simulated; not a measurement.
{"formula": "Ba4OF6", "space_group": "P4_2/nmc", "property": "phonon spectrum", "method": {"name": "harmonic phonons by finite displacements in r²SCAN", "program": "The DFT code for the forces and phonopy 4.13 for the interpolation, with our own scripts for the force constants and sums", "known_error": "In our tests of r²SCAN on insulators without moments, the highest optical frequency at Γ, without any longitudinal shift, was typically 1.3% from the measured one (91 crystals) and the entropy at 298 K 1.2% (62), with nine in ten within about 6 and 4%, but one soft polar mode was 30% too low."}, "notes": ["The force constants are from frozen waves at 6 distinct wavevectors, on a superlattice that is at least 12 Å across.", "The LO–TO splitting is from Born charges and ε∞ found by perturbation theory with r²SCAN.", "The optical frequencies at Γ are without the shift of the longitudinal modes.", "The sums over the modes are given whether or not the crystal survives to each temperature, and leave out anharmonicity and thermal expansion.", "An instability between the calculated wavevectors could be missed, as could a weak one to a uniform strain.", "The Debye temperature is that of a Debye spectrum with the same mean frequency, and can lie far from the usual one, which rests on the sound waves.", "The dispersion's lines are in the reciprocal axes of the conventional cell, and run from Γ up to the wave that doubles the primitive cell. A point with * is interpolated, which is least sure for the lowest branches, and can make a real mode imaginary. At ζ = 0 the longitudinal modes have their shift for that direction.", "The remaining notes are on the crystal's structure and ground state.", "The gap of a halide in r²SCAN is typically 25 to 35% too narrow, by our tests."], "caution": "The crystal's structure or ground state is in some doubt; see the notes after the results.", "values": {"has_imaginary_modes": false, "highest_frequency_cm-1": 401, "optical_frequencies_at_gamma_cm-1": [63, 64, 64, 65, 80, 80, 84, 85, 89, 95, 95, 102, 102, 105, 121, 123, 123, 124, 145, 156, 157, 157, 159, 163, 164, 164, 164, 169, 171, 171, 173, 175, 176, 176, 179, 190, 200, 200, 203, 203, 214, 217, 219, 219, 224, 224, 233, 235, 235, 239, 242, 244, 246, 246, 250, 250, 297, 317, 335, 356, 356, 364, 364], "highest_longitudinal_frequency_at_gamma_cm-1": 401, "frequencies_at_zone_boundary_cm-1": {"X": [36, 36, 44, 44, 73, 73, 75, 75, 81, 81, 84, 84, 92, 92, 101, 101, 112, 112, 131, 131, 133, 133, 149, 149, 156, 156, 159, 159, 168, 168, 173, 173, 173, 173, 177, 177, 177, 177, 200, 200, 203, 203, 205, 205, 220, 220, 223, 223, 231, 231, 240, 240, 241, 241, 246, 246, 246, 246, 312, 312, 321, 321, 360, 360, 388, 388], "Z": [49, 49, 57, 57, 58, 58, 59, 59, 62, 62, 71, 71, 101, 101, 101, 101, 120, 120, 123, 123, 142, 142, 152, 152, 164, 164, 164, 164, 167, 167, 171, 171, 178, 178, 181, 181, 182, 182, 203, 203, 210, 210, 217, 217, 223, 223, 226, 226, 228, 228, 229, 229, 229, 229, 247, 247, 251, 251, 299, 299, 347, 347, 355, 355, 355, 355], "R": [52, 52, 59, 59, 65, 65, 65, 65, 75, 75, 77, 77, 93, 93, 99, 99, 118, 118, 127, 127, 136, 136, 144, 144, 161, 161, 170, 170, 174, 174, 174, 174, 180, 180, 181, 181, 187, 187, 188, 188, 210, 210, 211, 211, 219, 219, 221, 221, 224, 224, 239, 239, 241, 241, 245, 245, 247, 247, 311, 311, 330, 330, 351, 351, 367, 367], "M": [53, 53, 56, 56, 60, 60, 62, 62, 93, 93, 96, 96, 97, 97, 103, 103, 107, 107, 129, 129, 131, 131, 140, 140, 153, 153, 154, 154, 163, 163, 172, 172, 177, 177, 180, 180, 188, 188, 192, 192, 200, 200, 203, 203, 218, 218, 221, 221, 229, 229, 243, 243, 243, 243, 248, 248, 251, 251, 316, 316, 324, 324, 347, 347, 399, 399], "A": [62, 62, 63, 63, 63, 63, 63, 63, 82, 82, 90, 90, 96, 96, 96, 96, 121, 121, 129, 129, 129, 129, 129, 129, 161, 161, 172, 172, 175, 175, 175, 175, 180, 180, 184, 184, 186, 186, 186, 186, 206, 206, 212, 212, 219, 219, 226, 226, 226, 226, 239, 239, 239, 239, 241, 241, 247, 247, 311, 311, 328, 328, 362, 362, 362, 362]}, "dispersion_cm-1": {"(ζ, 0, 0)": {"ζ = 0": [0, 0, 0, 63, 64, 64, 65, 80, 80, 84, 85, 89, 95, 95, 102, 102, 105, 121, 123, 123, 124, 145, 156, 157, 159, 160, 163, 164, 164, 164, 169, 171, 171, 173, 175, 176, 179, 188, 190, 200, 203, 203, 214, 217, 218, 219, 224, 224, 232, 233, 235, 235, 239, 242, 244, 246, 250, 250, 297, 317, 320, 335, 356, 364, 364, 401], "ζ = 1/4*": [19, 21, 40, 51, 67, 68, 71, 73, 78, 85, 88, 89, 93, 97, 99, 102, 106, 120, 122, 125, 129, 140, 153, 157, 157, 158, 160, 161, 165, 167, 170, 171, 173, 174, 174, 176, 177, 185, 191, 202, 203, 203, 210, 215, 218, 219, 222, 223, 225, 235, 237, 241, 241, 242, 245, 245, 248, 248, 302, 316, 318, 331, 357, 363, 373, 398], "ζ = 1/2": [36, 36, 44, 44, 73, 73, 75, 75, 81, 81, 84, 84, 92, 92, 101, 101, 112, 112, 131, 131, 133, 133, 149, 149, 156, 156, 159, 159, 168, 168, 173, 173, 173, 173, 177, 177, 177, 177, 200, 200, 203, 203, 205, 205, 220, 220, 223, 223, 231, 231, 240, 240, 241, 241, 246, 246, 246, 246, 312, 312, 321, 321, 360, 360, 388, 388]}, "(ζ, ζ, 0)": {"ζ = 0": [0, 0, 0, 63, 64, 64, 65, 80, 80, 84, 85, 89, 95, 95, 102, 102, 105, 121, 123, 123, 124, 145, 156, 157, 159, 160, 163, 164, 164, 164, 169, 171, 171, 173, 175, 176, 179, 188, 190, 200, 203, 203, 214, 217, 218, 219, 224, 224, 232, 233, 235, 235, 239, 242, 244, 246, 250, 250, 297, 317, 320, 335, 356, 364, 364, 401], "ζ = 1/4*": [28, 30, 55, 56, 60, 66, 71, 78, 79, 79, 86, 90, 92, 95, 102, 110, 115, 115, 122, 122, 131, 135, 151, 154, 155, 156, 158, 158, 165, 167, 172, 173, 174, 175, 176, 176, 177, 187, 189, 200, 203, 203, 207, 208, 218, 219, 223, 223, 228, 231, 232, 242, 243, 245, 246, 248, 249, 252, 307, 315, 322, 326, 351, 358, 382, 400], "ζ = 1/2": [53, 53, 56, 56, 60, 60, 62, 62, 93, 93, 96, 96, 97, 97, 103, 103, 107, 107, 129, 129, 131, 131, 140, 140, 153, 153, 154, 154, 163, 163, 172, 172, 177, 177, 180, 180, 188, 188, 192, 192, 200, 200, 203, 203, 218, 218, 221, 221, 229, 229, 243, 243, 243, 243, 248, 248, 251, 251, 316, 316, 324, 324, 347, 347, 399, 399]}, "(0, 0, ζ)": {"ζ = 0": [0, 0, 0, 63, 64, 64, 65, 80, 80, 84, 85, 89, 95, 95, 102, 102, 105, 121, 123, 123, 124, 145, 156, 157, 157, 159, 164, 164, 164, 169, 171, 171, 173, 174, 175, 176, 176, 179, 190, 200, 200, 203, 214, 217, 219, 219, 222, 224, 224, 233, 235, 235, 239, 244, 246, 246, 250, 250, 297, 311, 335, 356, 356, 364, 364, 370], "ζ = 1/4*": [29, 29, 53, 61, 61, 62, 62, 69, 69, 70, 78, 86, 86, 97, 99, 99, 103, 129, 130, 134, 134, 139, 149, 159, 161, 162, 162, 166, 166, 167, 170, 170, 171, 174, 179, 179, 180, 190, 195, 203, 203, 205, 211, 217, 219, 219, 224, 225, 225, 228, 233, 233, 235, 242, 247, 247, 249, 249, 297, 306, 342, 352, 352, 359, 359, 366], "ζ = 1/2": [49, 49, 57, 57, 58, 58, 59, 59, 62, 62, 71, 71, 101, 101, 101, 101, 120, 120, 123, 123, 142, 142, 152, 152, 164, 164, 164, 164, 167, 167, 171, 171, 178, 178, 181, 181, 182, 182, 203, 203, 210, 210, 217, 217, 223, 223, 226, 226, 228, 228, 229, 229, 229, 229, 247, 247, 251, 251, 299, 299, 347, 347, 355, 355, 355, 355]}}, "density_of_states": {"bin_width_cm-1": 20, "percent_of_modes": [0, 1, 4, 9, 7, 5, 6, 5, 15, 6, 10, 9, 9, 0, 0, 3, 3, 3, 2, 1]}, "mean_frequency_cm-1": 180, "mean_frequency_by_element_cm-1": {"Ba": 106, "O": 303, "F": 209}, "debye_temperature_of_the_mean_frequency_K": 345, "widest_gap_cm-1": 44, "branch_groups": [{"branches": 58, "range_cm-1": [0, 253], "kinetic_energy_percent": {"F": 56, "Ba": 41}}, {"branches": 8, "range_cm-1": [297, 401], "kinetic_energy_percent": {"O": 48, "F": 47}}], "zero_point_energy_meV_per_atom": 33.4, "vibrational_free_energy_meV_per_atom": {"50 K": 33, "100 K": 29, "200 K": 11, "298 K": -18, "600 K": -150, "1000 K": -383}, "vibrational_entropy_J_per_K_mol_atoms": {"50 K": 3.5, "100 K": 11.0, "200 K": 23.8, "298 K": 32.7, "600 K": 49.5, "1000 K": 62.1}, "isochoric_heat_capacity_J_per_K_mol_atoms": {"50 K": 6.7, "100 K": 14.9, "200 K": 21.3, "298 K": 23.2, "600 K": 24.5, "1000 K": 24.8}, "isochoric_specific_heat_at_298_K_J_per_g_K": 0.375, "mean_on_site_force_constant_N_per_m": {"Ba": 112, "O": 92, "F": 53}, "rms_displacement_along_one_axis_at_298_K_Å": {"Ba": 0.098, "O": 0.109, "F": 0.123}, "rms_displacement_along_one_axis_at_0_K_Å": {"Ba": 0.038, "O": 0.064, "F": 0.069}, "rms_displacement_by_axis_at_298_K_Å": {"Ba": {"c": 0.098, "perpendicular to c": 0.098}, "O": {"c": 0.12, "perpendicular to c": 0.103}, "F": {"c": 0.121, "perpendicular to c": 0.124}}}, "structure": {"origin_choice": 2, "cell": {"a": 8.701, "c": 6.255}, "sites": [["Ba", "8g", 0.25, 0.0037, 0.0441], ["O", "2a", 0.75, 0.25, 0.75], ["F", "4d", 0.25, 0.25, 0.2851], ["F", "8f", 0.5276, 0.4724, 0.25]], "relaxed_in": "r²SCAN", "starting_structure": "a calculated one from the Materials Project"}, "ground_state": {"method": "r²SCAN", "program": "dft", "energy_above_hull_meV_per_atom": 25, "magnetic_order": "none"}, "notes_on_the_results": {"notes": ["The zone's boundary is listed only where a wave doubles the cell. The softest mode there has 84% of its kinetic energy on Ba and 14% on F, and moves the atoms mostly perpendicular to c. Ba moves furthest.", "The remaining notes are on the crystal's structure and ground state.", "Learned potentials relaxed some other structures of this formula and put them higher, and DFT didn't calculate them, so one may still be lower."]}, "run_times": {"this_property": ["r²SCAN single point (22 atoms, 32 k-points): 19 s on 4 vCPUs (AMD EPYC).", "r²SCAN single point, 48 runs: from 8 s (22 atoms, 32 k-points) to 24 s (44 atoms, 16 k-points) on 16 vCPUs, summing to 14 min.", "r²SCAN DFPT permittivity and Born charges with their ground state (22 atoms, 24 k-points, further k-points of its own for the field's response): 76 s on 4 vCPUs (Intel Xeon Platinum 8488C).", "phonopy, phonon spectrum and thermal properties from given force constants (22 atoms): 4 s on 4 vCPUs (Intel Xeon).", "phonopy, phonon density of states from given force constants (22 atoms): 2 s on 4 vCPUs (Intel Xeon).", "phonopy, phonon dispersion from given force constants (22 atoms): 1 s on 4 vCPUs (Intel Xeon).", "Together these used 3.7 vCPU-hours."]}}